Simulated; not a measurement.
{"material": "amorphous Zn₇₀Zr₂₂In₈ oxide", "nominal_atomic_percent": {"In": 3.54, "O": 55.75, "Zn": 30.97, "Zr": 9.73}, "how_its_cells_were_made": "The learned potential PET-MAD-S 1.6 cooled 6 melts of about 102 atoms (starting temperature 3300 to 4000 K) at 73 to 89 K/ps, with its pressure corrected to DFT's, to 45% of their starting temperature, and then to 300 K in a few ps. VASP, in r²SCAN+rVV10 without spin, then relaxed each glass's atoms and volume at 0 K. Springs kept the hot anions from pairing. So fast a quench leaves more disorder than a real glass has, and the composition may really crystallise or unmix.", "cell": "Number 3 of 6. One cell's values scatter about the glass's.", "atoms_in_the_cell": {"In": 4, "O": 58, "Zn": 32, "Zr": 10}, "structure": {"method": "A learned potential's quench, last relaxed in r²SCAN+rVV10 by our DFT code.", "cubic_cell_side_angstrom": 10.907, "positions_angstrom": {"In": [[5.95, 6.36, 4.14], [8.98, 9.11, 7.58], [4.6, 9.23, 3.02], [10.82, 2.78, 6.44]], "O": [[6.21, 4.48, 10.26], [4.73, 4.68, 4.71], [1.87, 0.78, 8.61], [8.91, 8.78, 2.42], [9.85, 1.97, 8.15], [9.56, 5.4, 4.59], [10.31, 5.85, 1.5], [3.58, 2.24, 9.86], [1.08, 1.03, 5.71], [4.71, 10.3, 1.11], [0.3, 9.03, 1.0], [9.19, 3.51, 2.75], [5.2, 7.31, 10.14], [7.69, 6.46, 0.4], [2.17, 6.0, 5.89], [6.41, 1.57, 10.6], [2.23, 5.23, 3.41], [9.01, 3.44, 10.83], [0.87, 4.23, 9.49], [10.71, 6.71, 9.47], [5.2, 5.28, 7.51], [5.6, 7.47, 2.15], [3.01, 2.4, 3.78], [10.41, 7.19, 6.78], [0.5, 7.19, 3.81], [0.69, 3.59, 4.66], [3.9, 2.69, 6.33], [9.81, 4.64, 7.4], [2.32, 9.14, 10.14], [0.82, 3.41, 1.79], [5.43, 1.79, 2.5], [4.32, 7.69, 4.53], [8.5, 0.83, 1.68], [2.43, 6.22, 0.62], [0.02, 0.7, 2.88], [1.66, 3.83, 7.1], [7.25, 9.66, 0.46], [4.78, 10.42, 9.26], [2.0, 9.07, 5.91], [6.68, 5.05, 2.51], [4.58, 8.06, 7.5], [7.92, 7.2, 8.01], [2.56, 8.89, 2.65], [2.32, 0.74, 1.08], [6.48, 2.43, 4.9], [2.38, 6.58, 8.55], [7.49, 7.42, 5.05], [6.78, 2.44, 7.95], [9.56, 9.58, 5.41], [9.26, 8.96, 9.88], [6.58, 10.17, 3.37], [7.6, 10.64, 7.64], [10.41, 0.73, 10.89], [4.28, 10.65, 4.86], [10.89, 9.81, 8.09], [9.21, 1.88, 5.39], [7.3, 4.67, 5.76], [4.4, 4.18, 1.39]], "Zn": [[7.42, 3.07, 9.72], [3.68, 6.36, 7.01], [10.84, 0.61, 9.04], [0.29, 8.31, 5.41], [1.15, 2.15, 3.4], [1.34, 10.33, 2.15], [2.47, 7.18, 4.06], [3.59, 1.55, 2.14], [3.51, 7.99, 9.15], [2.25, 8.05, 0.94], [8.26, 1.41, 7.0], [5.9, 0.73, 4.47], [8.8, 7.0, 9.82], [5.47, 3.59, 3.19], [4.96, 3.06, 10.76], [1.48, 10.49, 7.03], [8.22, 3.35, 4.44], [6.27, 0.58, 8.77], [0.72, 5.63, 10.85], [10.48, 7.69, 2.23], [6.03, 6.92, 8.26], [2.55, 4.55, 1.62], [0.45, 8.58, 9.59], [8.47, 4.94, 1.48], [2.24, 2.95, 8.73], [3.95, 9.05, 5.99], [3.06, 1.14, 5.38], [8.06, 9.1, 4.22], [10.28, 0.34, 4.73], [5.54, 9.16, 10.55], [9.97, 3.67, 9.15], [7.37, 7.99, 1.6]], "Zr": [[2.72, 4.12, 5.19], [0.81, 5.77, 7.74], [5.61, 5.82, 0.68], [8.68, 6.07, 6.23], [0.09, 5.08, 3.32], [9.36, 10.0, 0.68], [6.53, 0.49, 1.42], [5.72, 3.59, 6.55], [3.12, 0.25, 10.16], [10.03, 2.25, 1.34]]}}, "density": {"method": "The volume that VASP's r²SCAN+rVV10 gave after the learned potential's quench.", "known_error": "It was 4% from the measured density (root mean square) in 45 oxide glasses and dense films.", "g_per_cm3": 5.62}, "thermal_conductivity": {"method": "Calculated by the harmonic theory of Allen and Feldman, in r²SCAN+rVV10 without spin, by our plane-wave PAW DFT code. That relaxed the cell's atoms again at its volume, to 0.003 eV/Å, and found its force constants by perturbation theory, at 500 eV and Γ. They were interpolated to 4×4×4 wavevectors, with the long-ranged forces of the Born charges. A mode's diffusivity sums its couplings to the others by the heat flux, and we gave that sum's delta function a Gaussian's standard deviation of 0.96 meV, which is four spacings of the lower half of the modes. The modes have Bose–Einstein statistics, and the structure is frozen at every temperature. Anharmonicity, the long free paths of sound waves, any electrons' heat and a film's interfaces are left out.", "known_error": "It usually reads low, and it failed its check on films. For about 55 bulk oxide glasses at room temperature, it gave a median 0.8 of the measured value, and 0.65 to 1.1 for eight in ten. About a quarter of those were measured as diffusivities, which we multiplied by our own heat capacities. For 19 oxide and nitride films the median was 0.8 too, but that range was 0.5 to 1.6, and it predicted the changes between one laboratory's films no better than assuming none. In–Zn and In–Ga–Zn oxides read 0.45 to 0.75, and no oxide of Hf or Zr could be checked. Other temperatures are nearly unchecked, and the cold values can be much lower still, as Si₃N₄'s was at 100 K.", "at_300_k_w_per_m_k": 0.828, "along_x_y_and_z_at_300_k_w_per_m_k": [0.92, 0.814, 0.749], "by_temperature_w_per_m_k": {"100 K": 0.463, "150 K": 0.611, "200 K": 0.712, "250 K": 0.781, "300 K": 0.828, "400 K": 0.884, "500 K": 0.913, "600 K": 0.931}}, "dielectric_response": {"method": "Perturbation theory in r²SCAN+rVV10 by our DFT code, on a shifted 2×2×2 mesh, with the ions' part from the harmonic modes at Γ. One soft mode can dominate that part in a cell.", "known_error": "These weren't themselves checked against measurements. In 356 oxide cells both constants were a median 2% above those of a method in VASP, whose static constant erred by about 25% against measured oxides. That one was 1.6 to 1.8 times too high for five of nine films with much La or Zr, and only 0.4 to 0.6 of the four highest measured constants, those of Nb₂O₅, SrTa₂O₆, LaLuO₃ and a bismuth borate.", "electronic_dielectric_constant": 4.25, "static_dielectric_constant": 15.9, "mean_born_charges_e": {"In": 3.29, "O": -2.25, "Zn": 2.11, "Zr": 5.01}}, "run_times": ["r²SCAN+rVV10 relaxation, perturbation theory with a field and Allen–Feldman sums in our DFT code (104 atoms): 788 s on 16 vCPUs (AMD EPYC)."]}